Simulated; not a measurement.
{"formula": "AsPO4", "space_group": "P2_1/m", "property": "relaxed structure and formation energy", "method": {"name": "r²SCAN+rVV10", "program": "dft", "known_error": "On layered crystals in our tests, it missed measured formation enthalpies by 0.08 eV per atom and volumes by 1.9% on average. Its competing phases and elements may have used one too. Put on one zero, their energies agreed within 0.13 meV per atom in nine of ten, but about one magnetic run in fifty ended in another state."}, "notes": ["A learned potential took the relaxation's first steps, and DFT finished it. No distortion of lower symmetry was looked for, except any that an order of spins or orbitals brings, so the crystal may be unstable against one.", "The hull is built from a list of measured and predicted phases of these elements, in the same method. Most of those were relaxed by a learned potential and then loosely by DFT, which in a few left the potential's cell as it was.", "A label such as O1 counts that element's sites, in the structure's order.", "The formation energy is relative to grey As, black P (measured enthalpies usually start from red P or else from white P, which lies higher) and O₂ molecules.", "The gap in r²SCAN+rVV10 is typically 20 to 30% too narrow, by our tests."], "structure": {"cell": {"a": 4.553, "b": 6.55, "c": 5.065, "beta": 92.39}, "sites": [["As", "2e", 0.2092, 0.25, 0.2105], ["P", "2e", 0.717, 0.25, 0.6139], ["O", "2e", 0.3774, 0.25, 0.5465], ["O", "2e", 0.8421, 0.25, 0.3291], ["O", "4f", 0.1958, 0.5627, 0.2279]], "relaxed_in": "r²SCAN+rVV10", "before_relaxation": {"source": "a calculated one from the Open Quantum Materials Database", "space_group": "P2_1/m", "cell": {"a": 4.521, "b": 6.562, "c": 4.977, "beta": 93.83}, "sites": [["As", "2e", 0.1971, 0.25, 0.2009], ["P", "2e", 0.7135, 0.25, 0.6173], ["O", "2e", 0.3678, 0.25, 0.5557], ["O", "2e", 0.8224, 0.25, 0.3221], ["O", "4f", 0.1881, 0.5635, 0.2193]]}}, "values": {"formation_energy_eV_per_atom": -1.894, "energy_above_hull_meV_per_atom": 23, "cohesive_energy_eV_per_atom": 4.89, "band_gap_eV": 5.14, "gap_is_direct": false, "least_direct_gap_eV": 5.29, "density_g_per_cm3": 3.74, "volume_Å3_per_atom": 12.58, "magnetic_order": "none", "dimensions_of_bonding": 2, "is_polar": false, "nearest_neighbours_Å": {"P–O": 1.51, "As–O": 1.8}, "neighbours": {"As": "4 O (1 at 1.80, 1 at 1.84 and 2 at 2.05 Å)", "P": "4 O (2 at 1.51 and 2 at 1.57 Å)", "O1": "1 P at 1.57 Å and 1 As at 1.84 Å (P–O–As 125°)", "O2": "1 P at 1.57 Å and 1 As at 1.80 Å (P–O–As 133°)", "O3": "1 P at 1.51 Å and 1 As at 2.05 Å (P–O–As 146°)"}, "lowest_mixture_of_other_formulas": [{"formula": "AsP3O9", "space_group": "Cc", "share_of_atoms": 0.722, "formation_energy_eV_per_atom": -2.033, "structure_is_from": "Alexandria"}, {"formula": "As2O3", "space_group": "P2_1/c", "share_of_atoms": 0.278, "formation_energy_eV_per_atom": -1.299, "structure_is_from": "the Materials Project"}], "energy_above_that_mixture_meV_per_atom": -65}, "measured": ["Measured on AsPO4 (Pnma): volume 12.71 Å³/atom (diffraction)."], "notes_on_the_results": {"notes": ["Through its 4 O, As shares corners with 4 P. Through its 4 O, P shares corners with 4 As.", "The strongest bonds, judged by their lengths, form layers, and the shortest contact between those is O–O at 2.97 Å.", "The crystal lies 23 meV per atom above another structure of this formula, a measured one (COD 9009805) in space group Pnma. That structure has a formation energy of −1.917 eV per atom and 12.4 Å³ per atom, and is listed with 24 atoms in its primitive cell. On its own mesh of k-points, that structure's gap is 5.4 eV in r²SCAN+rVV10.", "The relaxed crystal is itself among the listed phases, one built by analogy with a form of SbPO₄.", "No moments survive from a start with parallel spins.", "The band gap is indirect, from a point near k = (0, 0.42, 0.5) to the zone-boundary point k = (0, 0, 0.5). The least direct gap lies at a point near k = (0, 0.33, 0.5). Here k is in the reciprocal axes of the conventional cell."]}, "run_times": {"relaxation_and_ground_state": ["The learned potential PET-MAD, first guess at the structure, which DFT may not use (12 atoms): 11 s on 4 vCPUs (Intel Xeon).", "r²SCAN+rVV10 single point (12 atoms, 60 k-points, spin-polarised): 17 s on 4 vCPUs (AMD EPYC).", "r²SCAN+rVV10 relaxation, 2 runs (12 atoms): 9 s (240 k-points, 2 steps) and 11 s (60 k-points, 10 steps) on 16 vCPUs (AMD EPYC).", "r²SCAN+rVV10 single point with band energies (12 atoms, 60 k-points, bands at 132 k-points): 7 s on 16 vCPUs (AMD EPYC).", "r²SCAN+rVV10 single point with band energies, 2 runs (12 atoms, 60 k-points): 9 s (bands at 19 k-points) and 10 s (bands at 18 k-points) on 4 vCPUs (AMD EPYC).", "Together these used 10 vCPU-minutes."]}}